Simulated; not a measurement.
{"formula": "CaAg5SbO6", "space_group": "P-31c", "property": "dielectric response", "method": {"name": "r²SCAN perturbation theory, at 0 K", "program": "dft", "known_error": "In our tests against measurements, in r²SCAN, electronic permittivities over 5, in transition metals' compounds, were typically 16% too high (12 crystals), and static ones under 20 in those compounds were 13% off (10, mostly measured at room temperature)."}, "notes": ["In our tests on crystals that have gaps under 1.5 eV and no Pb or Bi, the electronic permittivity was up to 40% off.", "The indices and the reflectance, at normal incidence, hold well below the gap and above the vibrations, and the polarisability is by Clausius and Mossotti's relation. A single permittivity is a mean over directions, and the single index and the reflectance follow from the mean electronic permittivity. The principal indices are listed lowest first, and the birefringence is their spread.", "Tensors have x along a and y in the plane of a and b, and a Born tensor is that of the atom at its site's listed position, with a row for each direction of the field. An element's sites are numbered in the structure's order.", "The listed frequencies are harmonic, at Γ and transverse, with each degenerate set given once. Stability away from Γ wasn't calculated.", "The values leave out spin–orbit coupling.", "The remaining notes are on the crystal's structure and ground state.", "r²SCAN puts Cu's and Ag's filled d levels too high, so such a compound's gap is typically 0.8 to 1.5 eV too narrow, and can close."], "caution": "Some of these results are doubtful; see the notes after them.", "structure": {"cell": {"a": 5.912, "c": 12.333}, "sites": [["Ag", "4e", 0, 0, 0.1196], ["Ag", "6g", 0.5, 0, 0], ["Ca", "2c", "1/3", "2/3", 0.25], ["Sb", "2d", "2/3", "1/3", 0.25], ["O", "12i", 0.0423, 0.3975, 0.6589]], "relaxed_in": "r²SCAN", "starting_structure": "a guess, made by putting other elements into another crystal's structure, and relaxing or resizing it with learned potentials"}, "values": {"static_permittivity": 11.2, "electronic_permittivity": 6.05, "ionic_permittivity": 5.16, "refractive_index": 2.46, "principal_refractive_indices": [2.43, 2.475, 2.475], "birefringence": 0.045, "reflectance_below_the_gap": 0.178, "electronic_polarisability_Å3_per_formula_unit": 28.0, "static_permittivity_tensor": [[10.4, 0, 0], [0, 10.4, 0], [0, 0, 12.8]], "electronic_permittivity_tensor": [[6.13, 0, 0], [0, 6.13, 0], [0, 0, 5.91]], "born_charges_e": [{"site": "Ag1", "mean": 1.29, "tensor": [[1.56, -0.07, 0], [0.07, 1.56, 0], [0, 0, 0.75]]}, {"site": "Ag2", "mean": 0.93, "tensor": [[0.47, 0.04, -0.28], [-0.01, 0.78, 0.53], [-0.46, 0.22, 1.55]]}, {"site": "Ca", "mean": 2.63, "tensor": [[2.68, 0, 0], [0, 2.68, 0], [0, 0, 2.55]]}, {"site": "Sb", "mean": 4.95, "tensor": [[4.35, 0, 0], [0, 4.35, 0], [0, 0, 6.16]]}, {"site": "O", "mean": -2.16, "tensor": [[-1.99, -0.32, -0.12], [-0.37, -2.02, -0.23], [-0.23, -0.47, -2.48]]}], "infrared_active_frequencies_cm-1": [35, 48, 50, 72, 76, 96, 98, 118, 124, 128, 140, 165, 251, 267, 328, 335, 376, 423, 452, 457, 512, 553, 582], "permittivity_that_each_adds": [0.99, 0.13, 0.0, 0.01, 0.0, 0.05, 0.0, 0.01, 0.1, 0.0, 0.53, 0.02, 0.01, 0.19, 0.25, 0.19, 1.13, 0.33, 0.1, 0.56, 0.0, 0.4, 0.15], "other_optical_frequencies_cm-1": [35, 43, 53, 73, 78, 83, 122, 129, 156, 158, 199, 263, 297, 319, 358, 369, 383, 385, 428, 468, 474, 475, 501, 558, 614, 629, 648], "highest_polar_longitudinal_frequency_cm-1": 633}, "ground_state": {"method": "r²SCAN", "program": "dft", "energy_above_hull_meV_per_atom": 0, "magnetic_order": "none"}, "notes_on_the_results": {"notes": ["The k-mesh may be coarse for the vibrations. It wasn't refined further, since a small error in their forces would change the static permittivity by under 4%.", "The least direct gap is only 0.61 eV in r²SCAN, whose gaps are usually too narrow, so the electronic permittivity and the figures that grow with it may be too large. In our tests r²SCAN's ε∞ was 7% above measurement in GaAs, but 29% in Cu₂O, whose band edge has d states.", "Of the 5.16 that the ions add to the mean permittivity, 1.13 comes from the vibration at 376 cm⁻¹ (kinetic energy 81% O), 0.99 from that at 35 cm⁻¹ (91% Ag) and 0.56 from that at 457 cm⁻¹ (86% O and 11% Ag). The polar vibrations' mean frequency, weighted by what each adds and taken over inverse squares, is 74 cm⁻¹.", "The lowest optical vibration's kinetic energy is 45% Ag, 27% Sb and 19% O, and the highest one's 97% O.", "The structure's symmetry forbids piezoelectricity."]}, "run_times": {"this_property": ["r²SCAN DFPT Γ-point phonons, permittivity and Born charges with their ground state (26 atoms, 147 k-points, further k-points of its own for the field's response): 6.5 min on 16 vCPUs (Intel Xeon)."]}}